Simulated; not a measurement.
{"formula": "Ba8As4Br3Cl", "space_group": "R-3m", "property": "Bader charges", "method": {"name": "r²SCAN+rVV10, with Bader's analysis of the density", "program": "our DFT code", "known_error": "In our tests on over 100 crystals, our DFT code's and VASP's mean charges of an element differed by 0.01 e in the median, and by about 0.3 e at most, in perchlorates, where our DFT code's match a calculation with all the electrons."}, "notes": ["A Bader charge is not an oxidation state: in a salt it's usually smaller, and in an alloy it also counts how the atoms share the space.", "Our own script averages the atoms' charges, and gives any maximum of the density on a bond between two like atoms of a non-metal or metalloid to those atoms.", "The remaining notes are on the crystal's structure and ground state.", "The gap in r²SCAN+rVV10 is typically 20 to 30% too narrow, by our tests."], "structure": {"cell": {"a": 9.505, "c": 23.044}, "sites": [["Ba", "6c", 0, 0, 0.2595], ["Ba", "18h", 0.1655, 0.8345, 0.5922], ["As", "3a", 0, 0, 0], ["As", "9e", 0.5, 0, 0], ["Br", "9d", 0.5, 0, 0.5], ["Cl", "3b", 0, 0, 0.5]], "relaxed_in": "r²SCAN+rVV10", "starting_structure": "a calculated one from the Alexandria database"}, "values": {"mean_charges_e": {"Ba": 1.36, "As": -1.87, "Br": -0.85, "Cl": -0.88}, "mean_basin_volumes_Å3": {"Ba": 30.3, "As": 47.1, "Br": 43.6, "Cl": 39.2}}, "ground_state": {"method": "r²SCAN+rVV10", "program": "our DFT code", "energy_above_hull_meV_per_atom": 2, "magnetic_order": "none"}, "run_times": {"this_property": ["Our DFT code, r²SCAN+rVV10 single point with Bader charges (16 atoms, 4×4×4 k-mesh): 33 s on 4 vCPUs (Intel Xeon)."]}}